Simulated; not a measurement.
{"title": "Mo dissolved in NbC", "series": ["Guests in NbC, between the sites", "Guests in NbC, on the Nb site", "Mo in conducting carbides, between the sites", "Mo in conducting carbides, on a metal's site"], "method": "Plane-wave PAW DFT in our DFT code, in a neutral periodic cell of the ideal crystal, of fixed size, at 0 K, with no zero-point energy or spin–orbit coupling. The learned potential PET-OMat-S 1.0 proposed starting structures, and gives none of the values. r²SCAN relaxed them with quicker settings: a 2×2×2 k-mesh, a smearing of 0.2 eV, coarser grids, larger cores for a host's late metals, and plane waves that fade out around 390 eV. r²SCAN's energies are single points at those structures, on a 5×5×5 mesh (interpolated from a coarser one) with that cutoff at 450 eV and a search for lower electronic and magnetic states, and are extrapolated from a smearing of 0.1 eV to none. PBEsol, RPBE and optB86b-vdW gave single points on the coarse mesh, with spin only where r²SCAN has moments and with those structures stretched to each one's own lattice, and take r²SCAN's correction for the mesh.", "definitions": "A solution energy is that of putting one guest atom in the crystal, and is positive where that costs energy. The guest comes from body-centred cubic Mo. A removed host atom goes to a reservoir at either of two limits. Each is where the host meets that pure element (body-centred cubic Nb; diamond) or, if that comes first, where the other element's vacancies cost nothing. Each method has its own limits, which are named as in r²SCAN. These are outer bounds, which ignore antisites, the host's other compounds and any that the guest would form. A relaxation volume is by how much the defect would swell a free crystal, from the cell's pressure. The strain energy is roughly what that swelling would take off the solution energy, and hasn't been taken off. A route's highest saddle includes the making of any vacancy, and so is its activation energy in equilibrium, along its easiest direction. Routes and sites that aren't listed aren't compared, and may be lower.", "known_errors": "These solution energies haven't been checked against measurements. Interstitials' barriers in compounds haven't been checked against measurements. In compounds, activation energies were on average 51% off the measured ones, and 9 of 10 were too high. That misses our mark for the values. In tests, a final mesh 1.6 times as dense moved 9 solution energies by 0.03 eV on average (0.9% of their size, and 0.06 eV at most). Cells of twice the size moved 15 solution energies by 0.05 eV on average (1.4% of their size, and 0.19 eV at most). VASP in our DFT code's place moved 9 solution energies by 0.01 eV on average (0.3% of their size, and 0.03 eV at most).", "doubts": ["Some of these results are doubtful; see the notes after them."], "host": {"name": "NbC", "structure": "rock salt", "space_group": "Fm-3m (225)", "r²SCAN lattice constants, Å": [4.482, 4.482, 4.482], "r²SCAN bulk modulus, GPa": 311, "supercell": "128 sites, at least 12.68 Å from their images", "formation energy, eV per atom": {"r²SCAN": -0.69, "PBEsol": -0.63, "RPBE": -0.61, "optB86b-vdW": -0.65}, "r²SCAN mean Bader charges, e": {"Nb": 1.85, "C": -1.85}, "r²SCAN chemical potentials, in eV from the pure elements'": {"Nb-rich (where C vacancies cost nothing)": {"Nb": -1.32, "C": -0.06}, "C-rich": {"Nb": -1.38, "C": 0.0}}}, "sites": {"on the Nb site": {"solution energy, eV": {"against pure Nb": {"r²SCAN": 1.59, "PBEsol": 1.46, "RPBE": 1.46, "optB86b-vdW": 1.48}, "Nb-rich (where C vacancies cost nothing)": {"r²SCAN": 0.26, "optB86b-vdW": 0.3}, "C-rich": {"r²SCAN": 0.2, "optB86b-vdW": 0.18}}, "agreement": "r²SCAN, PBEsol, RPBE and optB86b-vdW put its value against pure Nb from 1.46 to 1.59 eV, a spread of 8% of r²SCAN's value.", "in r²SCAN": {"guest's nearest atoms' distances, Å": {"C": [2.17, 2.17, 2.23, 2.23, 2.3, 2.3]}, "guest's Bader charge, e": 1.43, "guest's Bader volume, Å³": 11.6, "guest's moment, μB": 0.0, "relaxation volume, Å³": -1.7, "those distances in the perfect crystal, Å": {"C": [2.24, 2.24, 2.24, 2.24, 2.24, 2.24]}, "guest's distance from the site, Å": 0.11, "largest move of a host atom, Å": 0.05, "strain energy of the fixed cell, eV": 0.0, "atoms around the guest (x y z from it, Å)": "C 0.08 2.17 0.00; C -2.17 -0.08 0.00; C 0.08 -0.08 2.23; C 0.08 -0.08 -2.23; C 0.08 -2.30 0.00; C 2.30 -0.08 0.00; Nb -2.14 2.14 0.00; Nb -2.12 -0.07 2.21; Nb 0.06 2.13 -2.22; Nb 0.10 2.17 2.22; Nb -2.17 -0.09 -2.22; Nb 2.31 2.16 0.00; Nb -2.16 -2.31 0.00; Nb 2.29 -0.09 2.24; Nb 0.09 -2.29 -2.24; Nb 0.06 -2.33 2.25; Nb 2.34 -0.07 -2.25; Nb 2.33 -2.33 0.00"}}, "added, as an interstitial": {"solution energy, eV": {"r²SCAN": 9.34, "PBEsol": 9.59, "RPBE": 9.08, "optB86b-vdW": 9.39}, "agreement": "r²SCAN, PBEsol, RPBE and optB86b-vdW put it from 9.08 to 9.59 eV, a spread of 5% of r²SCAN's value.", "in r²SCAN": {"form": "The guest lies off the sites, 1.26 Å from the nearest. Empty or shared site: Nb (1.3 Å from the guest). An atom of Nb (2.2 Å from the guest) lies off the sites, 2.03 Å from an atom of C.", "guest's nearest atoms' distances, Å": {"C": [1.98, 1.98, 1.99], "Nb": [2.22, 2.56, 2.57, 2.57]}, "guest's Bader charge, e": 0.76, "guest's Bader volume, Å³": 11.6, "guest's moment, μB": 0.0, "relaxation volume, Å³": 25.6, "atoms around the guest (x y z from it, Å)": "C -0.70 1.72 0.69; C 1.72 -0.70 0.69; C -0.70 -0.71 -1.72; Nb -1.29 -1.29 1.27; Nb 1.72 1.72 0.82; Nb -0.84 1.72 -1.72; Nb 1.72 -0.84 -1.72; C 1.49 1.48 -1.50; C -0.76 -0.76 3.16; C -3.17 -0.76 0.74; C -0.75 -3.17 0.74; Nb -0.73 1.51 2.95; Nb 1.51 -0.73 2.95; Nb -2.97 1.51 0.71; Nb 1.51 -2.97 0.71; Nb -2.97 -0.72 -1.53; Nb -0.72 -2.97 -1.53", "strain energy of the fixed cell, eV": 0.44}}}, "compared": {"Nb-rich (where C vacancies cost nothing)": {"lowest of these sites": {"r²SCAN": "Nb site", "optB86b-vdW": "Nb site"}, "each route's highest saddle over the guest on its lowest site, eV": {"as an interstitial": {"r²SCAN": 9.39, "optB86b-vdW": 9.36}, "by Nb vacancies": {"r²SCAN": 7.5, "optB86b-vdW": 8.11}}, "lowest of these routes": {"r²SCAN": "by Nb vacancies", "optB86b-vdW": "by Nb vacancies"}}, "C-rich": {"lowest of these sites": {"r²SCAN": "Nb site", "optB86b-vdW": "Nb site"}, "each route's highest saddle over the guest on its lowest site, eV": {"as an interstitial": {"r²SCAN": 9.45, "optB86b-vdW": 9.48}, "by Nb vacancies": {"r²SCAN": 7.43, "optB86b-vdW": 7.98}}, "lowest of these routes": {"r²SCAN": "by Nb vacancies", "optB86b-vdW": "by Nb vacancies"}}}, "notes_on_the_results": {"doubts": ["In PBEsol and RPBE, unlike r²SCAN, this ideal crystal would gain by forming vacancies or its elements at any chemical potentials, so they have no values at the limits. In PBEsol that may come only from a slight distortion of the perfect supercell.", "The route as an interstitial has doubts, which its own record lists.", "The route by Nb vacancies has doubts, which its own record lists."]}, "run_times": ["r²SCAN relaxation of the perfect supercell, in our DFT code (128 atoms): 99 s on 16 vCPUs (AMD EPYC).", "r²SCAN single points at the full cutoff, on the fine mesh with a search for lower electronic states, and on the coarse mesh, in our DFT code, 5 runs (128 to 129 atoms): 531 to 1,334 s each on 16 vCPUs (AMD EPYC, AMD EPYC 9755, Intel Xeon).", "single points in PBEsol, RPBE, optB86b-vdW, in our DFT code, 3 runs (128 to 129 atoms): 107 to 592 s each on 8 vCPUs (AMD EPYC, Intel Xeon).", "relaxations of a reference crystal or molecule in each functional, in our DFT code, 8 runs (1 to 8 atoms): 4 to 13 s each on 8 vCPUs (AMD EPYC).", "a search for single sites' forms with the learned potential PET-OMat-S 1.0, which only proposes structures (128 atoms): 66 s on 4 vCPUs (AMD EPYC).", "r²SCAN relaxations of one site, in our DFT code (128 atoms): 293 s on 8 vCPUs (AMD EPYC).", "a search for forms and paths with the learned potential PET-OMat-S 1.0, which only proposes structures (129 atoms): 628 s on 8 vCPUs (Intel Xeon).", "a stretch of the search for the lowest path, which is many r²SCAN relaxations and elastic bands, in our DFT code (129 atoms): 2,422 s on 16 vCPUs (AMD EPYC).", "single points in HSE06, in our DFT code (129 atoms): 57 s on one H100."]}